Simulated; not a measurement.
{"material": "amorphous Zn₅₄Mg₁₇In₁₅W₁₄ oxide", "family": "amorphous oxide semiconductors", "design": {"base": "Zn", "second": "In", "second_percent": 15, "third": "Mg", "third_percent": 17, "fourth": "W", "fourth_percent": 14}, "nominal_atomic_percent": {"In": 6.37, "Mg": 7.22, "O": 57.54, "W": 5.94, "Zn": 22.93}, "method": "One cell of this glass, which learned potentials quenched from the melt and DFT then relaxed. One cell's values scatter about the glass's. Springs kept the hot anions from pairing. So fast a quench leaves more disorder than a real glass has, and the composition may really crystallise or unmix. VASP then calculated the cells in r²SCAN+rVV10 at one k-point, without spin. A cell counts as relaxed if no force is over 0.15 eV/Å. A learned potential proposes how the ions follow a strain or a field, and directions in which it slides are pinned. That can leave one cell's modulus a fifth too high. The moduli are Voigt's averages, an upper bound. Neighbours are counted within 1.32 times the cation's usual distance to its three nearest anions, and their means are over the cations. The mean bond length averages each kind of bond's median. The formation energy is from the elements' crystals and molecules, whose runs had their own cutoff and k-meshes, with no correction. The electrons' responses are plain r²SCAN's. The spectrum is of independent electrons on a finer mesh, with the empty bands raised by HSE06's shift. Tauc's line is fitted where α is 30,000 to 200,000 per cm, and no gap is given where it ends well below the cells' lowest transitions. The index is at 633 nm, from ε∞ in a finite field, with that spectrum's dispersion.", "check_against_measurements": {"summary": "Against measurements on dense films and bulk glasses of oxides and oxynitrides, this method's mean error, and its root-mean-square error in a change, were: density 1% low and 5% (45 cases); Young's modulus 18% low and 21% (29 cases); index 1% high and 3% (34 cases); dielectric constant κ 3% low and 37% (76 cases); Tauc gap 13% low and 23% (31 cases, and 1 with no value). Over amorphous materials of all sorts, they were 1% high and 2% for 50 bond lengths, and 1% high and 13% for 53 coordination numbers. No formation energy or thermal conductivity was compared.", "properties": {"density": {"bar": "met", "least_change_taken_as_resolved": "12%"}, "Young's modulus": {"bar": "missed, with an error in a change of 21% (23% among films), against a bar of 11% and 64% for predicting no change", "least_change_taken_as_resolved": "26%"}, "refractive index": {"bar": "missed, with an error in a change of 4.1% among films, against a bar of 3.5% and 19% for predicting no change", "least_change_taken_as_resolved": "7%"}, "dielectric constant κ": {"bar": "missed, with an error in a change of 37% (45% among films), against a bar of 15% and 90% for predicting no change", "least_change_taken_as_resolved": "57%"}, "mean bond length": {"bar": "missed, with an error in a change of 2.7% among films, against a bar of 2% and 22% for predicting no change", "least_change_taken_as_resolved": "4%"}, "mean coordination number": {"bar": "missed, with an error in a change of 13% (15% among films), against a bar of 10% and 69% for predicting no change", "least_change_taken_as_resolved": "17%"}}}, "atoms_in_the_cell": {"In": 6, "Mg": 7, "O": 56, "W": 6, "Zn": 22}, "density_g_per_cm3": 5.976, "youngs_modulus_gpa": 79.882, "mean_coordination": 4.78, "mean_bond_length_angstrom": 2.019, "formation_energy_ev_per_atom": -1.959, "static_dielectric_constant": 15.686, "refractive_index": 2.028, "bulk_modulus_gpa": 74.255, "shear_modulus_gpa": 30.242, "electronic_dielectric_constant": 3.917, "hse06_gap_between_levels_at_gamma_ev": 3.262, "failures": [], "structure_from_the_learned_potential": {"cubic_cell_side_angstrom": 10.652, "positions_angstrom": {"In": [[7.169, 1.886, 4.972], [10.514, 6.055, 1.729], [8.493, 3.451, 8.275], [3.582, 5.977, 9.178], [5.21, 9.084, 5.47], [0.035, 9.559, 1.95]], "Mg": [[4.17, 1.38, 3.363], [2.149, 4.006, 3.679], [9.972, 6.292, 7.472], [9.896, 1.409, 6.771], [0.136, 0.494, 9.483], [7.999, 0.722, 9.598], [7.911, 10.412, 1.579]], "O": [[7.005, 9.89, 8.74], [5.08, 5.018, 10.628], [6.535, 7.803, 6.798], [10.519, 4.547, 8.416], [7.424, 0.59, 3.388], [10.574, 10.223, 7.558], [9.377, 10.053, 0.004], [4.284, 1.87, 7.25], [9.559, 7.814, 8.646], [1.988, 7.166, 8.313], [3.463, 8.054, 2.368], [6.746, 1.921, 8.368], [9.342, 6.026, 3.557], [6.383, 0.238, 6.197], [4.049, 4.764, 3.089], [7.723, 3.509, 3.513], [0.64, 7.835, 0.769], [10.338, 4.132, 0.87], [6.723, 6.949, 9.662], [0.709, 8.834, 3.895], [8.025, 5.417, 7.44], [6.301, 5.493, 5.161], [10.629, 4.963, 5.942], [3.648, 7.577, 5.169], [1.234, 0.612, 2.175], [7.721, 4.222, 10.132], [0.987, 2.352, 6.787], [1.737, 10.003, 9.86], [2.121, 3.251, 1.808], [2.42, 4.249, 8.402], [5.324, 2.643, 4.47], [9.431, 1.665, 8.676], [3.99, 1.363, 1.447], [0.184, 3.123, 3.466], [8.612, 6.574, 0.748], [4.027, 7.923, 9.984], [4.473, 9.662, 7.359], [1.003, 2.042, 10.484], [8.906, 9.05, 5.805], [10.345, 0.45, 5.036], [4.282, 10.162, 3.905], [2.579, 4.467, 5.752], [8.637, 2.808, 6.155], [8.81, 8.885, 2.51], [6.468, 8.287, 3.91], [2.313, 5.55, 0.199], [6.215, 9.505, 1.004], [6.603, 5.726, 2.026], [1.46, 5.878, 3.208], [0.34, 7.574, 6.201], [4.653, 0.293, 9.487], [2.692, 2.161, 4.344], [9.567, 1.506, 1.731], [1.992, 9.666, 6.006], [7.223, 1.407, 0.575], [4.994, 5.458, 7.67]], "W": [[5.474, 0.698, 7.843], [0.39, 2.566, 1.607], [6.437, 6.034, 6.81], [0.19, 9.496, 5.9], [6.86, 5.607, 0.204], [1.267, 4.066, 6.963]], "Zn": [[7.984, 9.582, 4.212], [2.445, 7.643, 6.576], [1.091, 4.171, 9.974], [5.2, 8.963, 2.507], [0.279, 6.787, 4.433], [7.804, 2.37, 2.058], [3.419, 6.492, 3.557], [3.853, 2.856, 5.706], [1.095, 1.301, 4.121], [2.649, 9.124, 3.917], [5.837, 8.748, 9.922], [2.516, 0.723, 0.502], [3.297, 9.422, 8.88], [5.898, 4.374, 3.52], [8.201, 8.913, 7.614], [5.475, 0.739, 0.579], [0.728, 8.261, 9.368], [8.889, 8.187, 10.443], [9.343, 4.153, 4.431], [7.813, 7.118, 2.952], [2.643, 7.502, 0.77], [3.601, 4.434, 1.245]]}}, "structure_relaxed_by_dft": {"cubic_cell_side_angstrom": 10.609, "positions_angstrom": {"In": [[7.147, 1.881, 4.928], [10.455, 6.015, 1.722], [8.472, 3.452, 8.255], [3.549, 5.903, 9.133], [5.183, 9.062, 5.44], [0.044, 9.53, 1.927]], "Mg": [[4.169, 1.409, 3.345], [2.145, 4.008, 3.672], [9.969, 6.274, 7.478], [9.851, 1.407, 6.741], [0.151, 0.488, 9.423], [7.991, 0.722, 9.553], [7.894, 10.389, 1.572]], "O": [[6.967, 9.876, 8.7], [5.044, 4.971, 10.569], [6.504, 7.791, 6.775], [10.5, 4.519, 8.409], [7.355, 0.57, 3.355], [10.502, 10.186, 7.529], [9.343, 10.032, 10.6], [4.281, 1.888, 7.208], [9.511, 7.78, 8.628], [1.881, 6.977, 8.243], [3.472, 8.025, 2.323], [6.744, 1.945, 8.339], [9.29, 5.99, 3.552], [6.366, 0.252, 6.162], [4.014, 4.732, 3.073], [7.699, 3.503, 3.481], [0.623, 7.793, 0.768], [10.237, 4.075, 0.896], [6.668, 6.903, 9.587], [0.722, 8.856, 3.89], [8.026, 5.405, 7.419], [6.317, 5.486, 5.137], [10.584, 4.955, 5.946], [3.614, 7.567, 5.127], [1.267, 0.61, 2.163], [7.684, 4.176, 10.121], [0.985, 2.342, 6.738], [1.728, 9.952, 9.827], [2.08, 3.246, 1.811], [2.453, 4.139, 8.4], [5.31, 2.66, 4.456], [9.413, 1.673, 8.64], [4.01, 1.485, 1.42], [0.175, 3.106, 3.482], [8.556, 6.526, 0.738], [3.966, 7.879, 9.865], [4.485, 9.629, 7.329], [0.988, 2.023, 10.454], [8.866, 9.012, 5.787], [10.284, 0.466, 5.007], [4.262, 10.145, 3.869], [2.572, 4.482, 5.735], [8.602, 2.813, 6.121], [8.781, 8.843, 2.482], [6.434, 8.248, 3.892], [2.29, 5.507, 0.214], [6.209, 9.463, 0.959], [6.542, 5.709, 2.023], [1.442, 5.861, 3.197], [0.32, 7.546, 6.175], [4.61, 0.321, 9.443], [2.692, 2.176, 4.325], [9.52, 1.425, 1.775], [1.984, 9.597, 6.101], [7.207, 1.412, 0.554], [4.969, 5.415, 7.623]], "W": [[5.474, 0.723, 7.813], [0.362, 2.533, 1.649], [6.427, 6.018, 6.797], [0.189, 9.457, 5.862], [6.823, 5.579, 0.201], [1.277, 4.054, 6.971]], "Zn": [[7.961, 9.536, 4.186], [2.437, 7.562, 6.558], [1.096, 4.1, 9.972], [5.203, 8.938, 2.473], [0.269, 6.682, 4.474], [7.775, 2.403, 2.007], [3.413, 6.471, 3.52], [3.849, 2.905, 5.689], [1.109, 1.292, 4.135], [2.644, 9.096, 3.855], [5.782, 8.699, 9.835], [2.529, 0.781, 0.491], [3.264, 9.439, 8.8], [5.876, 4.373, 3.502], [8.167, 8.876, 7.593], [5.456, 0.732, 0.567], [0.738, 8.207, 9.32], [8.849, 8.161, 10.421], [9.28, 4.13, 4.477], [7.763, 7.073, 2.961], [2.626, 7.467, 0.744], [3.618, 4.333, 1.219]]}}, "run_times": ["melt and quench on the learned potential PET-MAD-S 1.6 (with VASP's single points, to correct its pressure), 6 runs (97 to 101 atoms): 3,045 to 11,017 s each on 16 vCPUs (AMD EPYC).", "r²SCAN+rVV10 relaxation in VASP, 6 runs (97 to 101 atoms): 2,027 to 11,289 s each on 16 vCPUs (AMD EPYC, Intel Xeon).", "r²SCAN response to a field in VASP, 4 runs (97 to 99 atoms): 1,750 to 3,673 s each on 16 vCPUs (AMD EPYC, Intel Xeon).", "r²SCAN+rVV10 force constants in VASP, 4 runs (97 to 99 atoms): 1,869 to 2,850 s each on 16 vCPUs (AMD EPYC, Intel Xeon).", "r²SCAN+rVV10 elastic constants in VASP, 6 runs (97 to 101 atoms): 2,986 to 7,042 s each on 16 vCPUs (AMD EPYC, Intel Xeon).", "HSE06 levels in VASP, 4 runs (97 to 99 atoms): 167 to 422 s each on 16 vCPUs (AMD EPYC, Intel Xeon).", "r²SCAN optical spectrum in VASP, 4 runs (97 to 99 atoms): 1,290 to 2,205 s each on 16 vCPUs (AMD EPYC)."]}